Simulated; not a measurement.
{"layers_of": "AlF", "formula": "AlF", "series": "Only the coverage changes.", "face": "W(110)", "about": "Part of a network of reactions for the thermal atomic layer deposition of W on itself. The slab was cut from the crystal at rev-vdW-DF2's lattice (a = 3.172 Å), and is 6.7 Å thick, with its lowest 50% of atoms held. In rev-vdW-DF2's tests of this slab with Cl, CO and an adatom, a finer k-mesh than the energies' moved an energy of adsorption by up to 0.04 eV (2.1%), a wider cell (where the site was the same) by 0.010 eV (0.5%), and more held layers by 0.02 eV (0.8%), where the percentages are of those energies' mean size.", "method": "Plane-wave PAW DFT in our DFT code. rev-vdW-DF2 made the structures and vibrations, from starts that learned potentials proposed, and r²SCAN+rVV10, optB88-vdW and RPBE are single points on those structures. optB88-vdW is close kin to rev-vdW-DF2, so their agreement shows little. RPBE has no dispersion, so it binds large fragments too weakly, to the slab and to each other. A star marks what is adsorbed. Energies are electronic, with no zero-point energy unless they say so. PET-MAD ran with D3 dispersion. The slab is W64, with its lowest 32 atoms held, in a cell of 1.14 nm² by 22.5 Å, with a dipole correction. Its k-mesh is 3×3 for structures and 3×3 for energies, which are extrapolated from a Gaussian smearing of 0.2 eV. Each energy had a search for lower electronic states. rev-vdW-DF2's also tested for a magnet, and the other methods have spin only where it found one. Each layer is the lowest that was found with every copy whole and touching the slab, and with no atom of the slab over about 1.8 Å from its site. It has to repeat with the cell, so an order that doesn't fit is missed. Copies may not come within bonding distance, of about 1.25 single bonds, except by metal, Si or B atoms, or as bare P. Nothing here tests a layer against breaking up, or against a compound of the film.", "known_errors": ["Against 9 binding energies of H, O and small molecules on Ru, Rh and Ir, derived from measurements, the mean absolute error was 0.33 eV (29% of the mean size) in rev-vdW-DF2, 0.49 (43%) in r²SCAN+rVV10, 0.33 (29%) in optB88-vdW and 0.29 (25%) in RPBE. In rev-vdW-DF2, all of them were too strong. RPBE's error is mostly that of NH₃ and two alkanes, which it binds too weakly or not at all. In rev-vdW-DF2, 7 differences between them of over 0.2 eV (0.61 on average) were 25% off, and 100% had the right sign. So rev-vdW-DF2 missed our pass mark (0.2 eV and 25%, with differences under 50% off and 85% right in sign). Trends between faces are barely tested. No measured case had a halogen, a precursor or a large ligand, or was on Mo or a compound.", "Against the 7 densest layers seen in vacuum on Ru and Rh, the mean absolute error was 0.10 of a layer (17% of the mean size) in rev-vdW-DF2, 0.14 (23%) in r²SCAN+rVV10, 0.10 (17%) in optB88-vdW and 0.08 (14%) in RPBE. Ours end where one more molecule binds by under 30 kT, partly at assumed temperatures, and Cl's and Br's were 56% and 31% too dense in rev-vdW-DF2, though slow sticking may limit the measured ones. Against 2 measured falls of binding with coverage on Ru, the mean absolute error was 0.18 eV (41% of the mean size) in rev-vdW-DF2, 0.15 (34%) in r²SCAN+rVV10, 0.18 (40%) in optB88-vdW and 0.07 (16%) in RPBE. So rev-vdW-DF2 met our pass mark (20% in the layers, and 0.2 eV and 50% in the falls). No measured case was of a large ligand, or on Mo or a compound.", "For 42 random fragments and faces, a search twice as long from another seed differed by 0.010 eV a copy on average over 216 counts (4% of their mean change with coverage), and 0.24 at worst, where no atom of the slab had moved by over 0.8 Å. Where one had, it was 0.037 eV a copy on average over 69 counts (11% of their mean change with coverage), and 0.23 at worst.", "In 54 random cases with no spin in the narrower cells, VASP's r²SCAN+rVV10 gave the changes in a copy's mean energy with coverage within 0.011 eV of this program's on average (2.4% of their mean size), and 0.05 eV at worst."], "search": "At each count the learned potential PET-MAD began 64 to 96 relaxations, of ordered and random arrangements and of changes to the lowest. Another learned potential also ranked the lowest, with short anneals. DFT relaxed up to 4 of each count, and a lower one may exist.", "reaction": "AlF(g) → AlF*", "how_to_read": "A further copy's energy is the mean for those added since the row before. Structures have z from the clean slab's highest atom. Only the last listed copy vibrates, with everything else still, and it needn't be a typical one.", "clean_face_in_rev-vdW-DF2": {"sides_Å": [[10.99, 0.0], [-3.66, 10.36]], "repeats_of_its_smallest_cell": 16, "work_function_eV": 5.02, "highest_atoms_Å": "W 0.00 0.00 -2.17; W -0.92 2.59 -2.17; W -1.83 5.18 -2.17; W -2.75 7.77 -2.17; W 2.75 0.00 -2.17; W 1.83 2.59 -2.17; W 0.92 5.18 -2.17; W 0.00 7.77 -2.17; W 5.49 0.00 -2.17; W 4.58 2.59 -2.17; W 3.66 5.18 -2.17; W 2.75 7.77 -2.17; W 8.24 0.00 -2.17; W 7.32 2.59 -2.17; W 6.41 5.18 -2.17; W 5.49 7.77 -2.17; W 0.92 1.30 0.00; W 0.00 3.88 0.00; W -0.92 6.47 0.00; W -1.83 9.06 0.00; W 3.66 1.30 0.00; W 2.75 3.88 0.00; W 1.83 6.47 0.00; W 0.92 9.06 0.00; W 6.41 1.29 0.00; W 5.49 3.89 0.00; W 4.58 6.47 0.00; W 3.66 9.06 0.00; W 9.16 1.29 0.00; W 8.24 3.88 0.00; W 7.32 6.47 0.00; W 6.41 9.06 0.00"}, "layers": [{"copies": 1, "per_nm²": 0.9, "each_further_copy_eV": {"rev-vdW-DF2": -2.65, "r²SCAN+rVV10": -3.21, "optB88-vdW": -2.57, "RPBE": -2.41, "range": "0.80 eV, 30% of their mean size (0.64 eV without RPBE)", "signs": "agree"}, "in_rev-vdW-DF2": {"copies_by_their_bonds": {"Al to 4 W": 1}, "bonds_to_the_slab_Å": {"Al–W": "2.63 to 2.98"}, "mean_bader_charge_e": 0.55, "work_function_eV": 5.51, "largest_move_of_a_slab_atom_Å": 0.06, "the_last_copy's_wavenumbers_cm-1": "63 83 127 172 226 816", "structure_Å": "Al 8.24 7.77 2.05; F 8.24 7.77 3.71"}}, {"copies": 4, "per_nm²": 3.5, "each_further_copy_eV": {"rev-vdW-DF2": -3.11, "r²SCAN+rVV10": -3.82, "optB88-vdW": -3.02, "RPBE": -2.72, "range": "1.10 eV, 35% of their mean size (0.80 eV without RPBE)", "signs": "agree"}, "mean_of_all_copies_eV": {"rev-vdW-DF2": -3.0, "r²SCAN+rVV10": -3.67, "optB88-vdW": -2.9, "RPBE": -2.64}, "in_rev-vdW-DF2": {"copies_by_their_bonds": {"Al to 4 W": 4}, "bonds_to_the_slab_Å": {"Al–W": "2.65 to 3.01"}, "to_the_nearest_other_copy_Å": "1.86", "contacts_of_bonding_length_between_copies": {"Al–F": 4, "Al–Al": 4}, "mean_bader_charge_e": 0.64, "work_function_eV": 4.84, "largest_move_of_a_slab_atom_Å": 0.12, "the_last_copy's_wavenumbers_cm-1": "112 160 233 331 386 496", "structure_Å": "Al 4.58 10.36 2.10; F 5.04 9.07 3.35; Al 7.33 2.59 2.10; F 7.78 1.30 3.35; Al 6.41 5.18 2.10; F 6.87 3.89 3.36; Al 5.50 7.77 2.10; F 5.95 6.48 3.35"}}, {"copies": 6, "per_nm²": 5.3, "each_further_copy_eV": {"rev-vdW-DF2": -2.88, "r²SCAN+rVV10": -3.51, "optB88-vdW": -2.79, "RPBE": -2.45, "range": "1.06 eV, 36% of their mean size (0.72 eV without RPBE)", "signs": "agree"}, "mean_of_all_copies_eV": {"rev-vdW-DF2": -2.96, "r²SCAN+rVV10": -3.62, "optB88-vdW": -2.87, "RPBE": -2.58}, "in_rev-vdW-DF2": {"copies_by_their_bonds": {"Al to 4 W": 6}, "bonds_to_the_slab_Å": {"Al–W": "2.56 to 3.27"}, "to_the_nearest_other_copy_Å": "1.85 to 1.96", "contacts_of_bonding_length_between_copies": {"Al–F": 6, "Al–Al": 7}, "mean_bader_charge_e": 0.59, "work_function_eV": 4.79, "largest_move_of_a_slab_atom_Å": 0.13, "the_last_copy's_wavenumbers_cm-1": "135 166 228 342 378 517", "structure_Å": "Al 5.45 7.93 2.14; F 6.31 6.90 3.35; Al 2.71 7.81 2.02; F 3.93 8.10 3.36; Al 6.52 5.29 2.30; F 5.16 4.59 3.35; Al 3.80 4.88 2.13; F 2.44 4.87 3.40; Al 1.07 5.09 2.14; F -0.31 5.24 3.36; Al 9.30 5.04 2.11; F 7.99 4.89 3.38"}}, {"copies": 8, "per_nm²": 7.0, "each_further_copy_eV": {"rev-vdW-DF2": -3.35, "r²SCAN+rVV10": -4.05, "optB88-vdW": -3.23, "RPBE": -2.99, "range": "1.06 eV, 31% of their mean size (0.82 eV without RPBE)", "signs": "agree"}, "mean_of_all_copies_eV": {"rev-vdW-DF2": -3.06, "r²SCAN+rVV10": -3.72, "optB88-vdW": -2.96, "RPBE": -2.68}, "in_rev-vdW-DF2": {"copies_by_their_bonds": {"Al to 4 W": 8}, "bonds_to_the_slab_Å": {"Al–W": "2.65 to 3.29"}, "to_the_nearest_other_copy_Å": "1.89", "contacts_of_bonding_length_between_copies": {"Al–Al": 8, "Al–F": 8}, "mean_bader_charge_e": 0.58, "work_function_eV": 4.82, "largest_move_of_a_slab_atom_Å": 0.11, "the_last_copy's_wavenumbers_cm-1": "122 177 236 312 359 508", "structure_Å": "Al 5.26 7.98 2.15; F 6.61 8.05 3.41; Al 2.51 7.98 2.15; F 3.86 8.05 3.41; Al -0.24 7.98 2.15; F 1.11 8.05 3.41; Al -2.98 7.98 2.15; F -1.63 8.05 3.41; Al 6.65 4.97 2.15; F 5.30 4.90 3.41; Al 3.90 4.97 2.15; F 2.55 4.90 3.41; Al 1.15 4.97 2.15; F -0.20 4.90 3.41; Al 9.39 4.97 2.15; F 8.04 4.90 3.41"}}, {"copies": 10, "per_nm²": 8.8, "each_further_copy_eV": {"rev-vdW-DF2": -2.82, "r²SCAN+rVV10": -3.47, "optB88-vdW": -2.72, "RPBE": -2.45, "range": "1.02 eV, 36% of their mean size (0.75 eV without RPBE)", "signs": "agree"}, "mean_of_all_copies_eV": {"rev-vdW-DF2": -3.01, "r²SCAN+rVV10": -3.67, "optB88-vdW": -2.91, "RPBE": -2.64}, "in_rev-vdW-DF2": {"copies_by_their_bonds": {"Al to 4 W": 8, "Al to 3 W": 2}, "bonds_to_the_slab_Å": {"Al–W": "2.56 to 3.30"}, "to_the_nearest_other_copy_Å": "1.86 to 2.91", "contacts_of_bonding_length_between_copies": {"Al–F": 8, "Al–Al": 11}, "mean_bader_charge_e": 0.62, "work_function_eV": 5.47, "largest_move_of_a_slab_atom_Å": 0.13, "the_last_copy_is_bonded": "Al to 4 W", "the_last_copy's_wavenumbers_cm-1": "128 212 240 313 349 507", "structure_Å": "Al 6.68 5.17 2.10; F 6.77 4.91 3.75; Al 5.81 -0.14 2.15; F 5.48 1.19 3.39; Al -1.15 10.48 2.20; F -0.44 9.33 3.45; Al -3.01 7.78 2.10; F -3.10 8.03 3.75; Al 4.82 2.47 2.20; F 4.11 3.62 3.45; Al 3.08 7.64 2.17; F 2.68 8.95 3.42; Al 0.58 5.31 2.17; F 0.99 4.00 3.42; Al 1.52 2.73 2.15; F 1.85 1.39 3.39; Al -0.09 7.96 2.18; F 0.19 6.64 3.44; Al 3.75 4.99 2.18; F 3.47 6.31 3.44"}}, {"copies": 12, "per_nm²": 10.5, "each_further_copy_eV": {"rev-vdW-DF2": -2.97, "r²SCAN+rVV10": -3.62, "optB88-vdW": -2.91, "RPBE": -2.39, "range": "1.23 eV, 41% of their mean size (0.71 eV without RPBE)", "signs": "agree"}, "mean_of_all_copies_eV": {"rev-vdW-DF2": -3.0, "r²SCAN+rVV10": -3.67, "optB88-vdW": -2.91, "RPBE": -2.59}, "in_rev-vdW-DF2": {"copies_by_their_bonds": {"Al to 4 W": 11, "Al to 3 W": 1}, "bonds_to_the_slab_Å": {"Al–W": "2.52 to 3.27"}, "to_the_nearest_other_copy_Å": "1.86 to 2.77", "contacts_of_bonding_length_between_copies": {"Al–Al": 18, "Al–F": 11}, "mean_bader_charge_e": 0.55, "work_function_eV": 5.13, "largest_move_of_a_slab_atom_Å": 0.16, "the_last_copy_is_bonded": "Al to 4 W", "the_last_copy's_wavenumbers_cm-1": "185 221 265 323 353 570", "structure_Å": "Al 1.71 10.37 2.16; F 3.04 10.86 3.35; Al 1.81 2.59 2.17; F 1.88 1.20 3.39; Al -2.00 5.02 2.34; F -1.57 6.52 3.32; Al 5.71 7.93 2.33; F 5.28 6.41 3.28; Al 1.31 5.26 2.15; F 1.56 3.95 3.44; Al 8.55 7.80 2.21; F 7.27 8.08 3.44; Al 4.52 10.56 2.23; F 5.11 9.31 3.44; Al 4.65 2.85 2.10; F 4.58 2.82 3.79; Al 2.47 7.67 2.02; F 1.88 6.60 3.40; Al -1.05 10.27 2.24; F 0.39 10.05 3.42; Al -1.09 2.45 2.10; F -1.36 3.63 3.48; Al 6.17 5.16 2.17; F 7.42 4.84 3.41"}}, {"copies": 13, "per_nm²": 11.4, "each_further_copy_eV": {"rev-vdW-DF2": -2.6, "r²SCAN+rVV10": -3.43, "optB88-vdW": -2.34, "RPBE": -2.2, "range": "1.23 eV, 47% of their mean size (1.09 eV without RPBE)", "signs": "agree"}, "mean_of_all_copies_eV": {"rev-vdW-DF2": -2.97, "r²SCAN+rVV10": -3.65, "optB88-vdW": -2.86, "RPBE": -2.56}, "in_rev-vdW-DF2": {"copies_by_their_bonds": {"Al to 4 W": 7, "Al to 3 W": 6}, "bonds_to_the_slab_Å": {"Al–W": "2.58 to 3.24"}, "to_the_nearest_other_copy_Å": "1.84 to 2.66", "contacts_of_bonding_length_between_copies": {"Al–Al": 26, "Al–F": 12}, "mean_bader_charge_e": 0.62, "work_function_eV": 5.17, "largest_move_of_a_slab_atom_Å": 0.11, "the_last_copy_is_bonded": "Al to 4 W", "the_last_copy's_wavenumbers_cm-1": "155 233 251 310 361 468", "structure_Å": "Al 0.61 5.51 2.14; F 1.97 5.65 3.39; Al 2.15 10.03 2.17; F 3.52 10.20 3.45; Al 6.13 5.19 2.17; F 7.47 5.34 3.45; Al -3.39 10.09 2.18; F -1.97 9.89 3.39; Al -2.15 5.51 2.17; F -0.78 5.59 3.41; Al 3.06 -0.33 2.14; F 4.44 -0.41 3.41; Al 3.39 5.46 2.18; F 4.69 5.09 3.44; Al 8.52 -0.01 2.17; F 9.96 0.09 3.44; Al 5.49 7.77 2.06; F 5.49 7.77 3.75; Al 10.07 2.62 2.18; F 8.69 2.64 3.46; Al 4.57 2.56 2.18; F 3.20 2.53 3.47; Al 1.83 2.59 2.19; F 0.46 2.65 3.47; Al 7.32 2.59 2.16; F 5.95 2.53 3.46"}}, {"copies": 14, "per_nm²": 12.3, "each_further_copy_eV": {"rev-vdW-DF2": -2.43, "r²SCAN+rVV10": -3.24, "optB88-vdW": -2.28, "RPBE": -1.88, "range": "1.36 eV, 55% of their mean size (0.96 eV without RPBE)", "signs": "agree"}, "mean_of_all_copies_eV": {"rev-vdW-DF2": -2.93, "r²SCAN+rVV10": -3.62, "optB88-vdW": -2.82, "RPBE": -2.52}, "in_rev-vdW-DF2": {"copies_by_their_bonds": {"Al to 4 W": 10, "Al to 3 W": 4}, "bonds_to_the_slab_Å": {"Al–W": "2.57 to 3.22"}, "to_the_nearest_other_copy_Å": "1.84 to 2.66", "contacts_of_bonding_length_between_copies": {"Al–Al": 32, "Al–F": 12}, "mean_bader_charge_e": 0.63, "work_function_eV": 5.48, "largest_move_of_a_slab_atom_Å": 0.09, "the_last_copy_is_bonded": "Al to 4 W", "the_last_copy's_wavenumbers_cm-1": "164 235 257 314 368 480", "structure_Å": "Al 0.68 5.19 2.16; F 2.02 5.39 3.44; Al 2.10 10.07 2.20; F 3.50 10.15 3.44; Al 6.18 5.19 2.16; F 7.51 5.39 3.44; Al -3.39 10.07 2.20; F -2.00 10.15 3.44; Al -2.08 5.46 2.20; F -0.75 5.10 3.43; Al 3.00 -0.02 2.16; F 4.44 0.08 3.43; Al 3.41 5.46 2.20; F 4.74 5.10 3.43; Al 8.50 -0.02 2.16; F 9.93 0.08 3.43; Al 5.50 7.76 2.06; F 5.49 7.78 3.75; Al 10.09 2.58 2.18; F 8.71 2.60 3.46; Al 0.00 7.76 2.06; F 0.00 7.78 3.75; Al 4.59 2.58 2.18; F 3.21 2.60 3.46; Al 1.85 2.58 2.17; F 0.48 2.59 3.46; Al 7.34 2.58 2.17; F 5.98 2.58 3.46"}}, {"copies": 16, "per_nm²": 14.1, "each_further_copy_eV": {"rev-vdW-DF2": -2.43, "r²SCAN+rVV10": -3.1, "optB88-vdW": -2.29, "RPBE": -1.73, "range": "1.37 eV, 57% of their mean size (0.81 eV without RPBE)", "signs": "agree"}, "mean_of_all_copies_eV": {"rev-vdW-DF2": -2.87, "r²SCAN+rVV10": -3.55, "optB88-vdW": -2.76, "RPBE": -2.42}, "in_rev-vdW-DF2": {"copies_by_their_bonds": {"Al to 3 W": 16}, "bonds_to_the_slab_Å": {"Al–W": "2.62 to 2.77"}, "to_the_nearest_other_copy_Å": "1.84 to 1.94", "contacts_of_bonding_length_between_copies": {"Al–F": 16, "Al–Al": 48}, "mean_bader_charge_e": 0.68, "work_function_eV": 5.07, "largest_move_of_a_slab_atom_Å": 0.07, "the_last_copy's_wavenumbers_cm-1": "176 227 288 315 403 445", "structure_Å": "Al 5.08 10.13 2.18; F 6.52 10.32 3.46; Al 5.08 2.36 2.17; F 6.52 2.55 3.46; Al -0.41 2.36 2.18; F 1.03 2.55 3.46; Al 2.33 10.13 2.17; F 3.77 10.32 3.46; Al 6.91 4.95 2.17; F 5.60 5.14 3.46; Al 1.42 4.95 2.17; F 0.11 5.14 3.46; Al -3.16 10.13 2.17; F -1.72 10.32 3.46; Al -2.25 7.54 2.17; F -0.80 7.73 3.46; Al 2.33 2.36 2.17; F 3.77 2.55 3.46; Al 5.99 7.54 2.17; F 7.44 7.73 3.46; Al 4.16 4.95 2.17; F 2.86 5.14 3.46; Al 0.50 7.54 2.17; F 1.94 7.73 3.46; Al 3.25 7.54 2.17; F 4.69 7.73 3.46; Al -0.41 10.13 2.17; F 1.03 10.32 3.46; Al 9.66 4.95 2.18; F 8.35 5.14 3.46; Al 7.83 2.36 2.18; F 9.27 2.55 3.46"}}], "denser_layers": "With 17 copies PET-MAD's relaxations left no such layer: a copy rose out of contact with the slab (16 starts); a copy broke up (16 starts). DFT didn't try that count. So the last row is where the search ended, and a real layer may saturate before or after it.", "unevenness": "In rev-vdW-DF2 these counts lie above patches of a thinner and a denser layer: 4 (0.24 eV a cell), 6 (0.59 eV a cell). Either the copies gather into islands, or the cell or the search missed a lower arrangement.", "whether_the_methods_agree_on_further_copies": {"margin_eV": 0.05, "on_each_member's_sign": {"agree": 9, "disagree": 0}, "on_each_pair's_order": {"agree": 25, "disagree": 3, "too_close_to_tell": 8}}, "run_times": ["a search for a fragment's layers with the learned potential PET-MAD (100 atoms): 1,572 s on 16 vCPUs (Intel Xeon).", "anneals by molecular dynamics, and relaxations with a learned potential, and not DFT, 9 runs (66 to 96 atoms): 81 to 151 s each on one shared H100.", "relaxations with a learned potential, and not DFT, 9 runs (66 to 96 atoms): 1 to 2 s each on one shared H100.", "rev-vdW-DF2 relaxation of a slab in our DFT code, 33 runs (64 to 96 atoms): 78 to 609 s each on 16 vCPUs (AMD EPYC, Intel Xeon).", "rev-vdW-DF2 single point on a slab in our DFT code, with a search for lower electronic states, 11 runs (64 to 96 atoms): 35 to 872 s each on 16 vCPUs (AMD EPYC, Intel Xeon).", "r²SCAN+rVV10 single point on a slab in our DFT code, with a search for lower electronic states, 10 runs (64 to 96 atoms): 125 to 591 s each on 16 vCPUs (AMD EPYC, Intel Xeon).", "optB88-vdW single point on a slab in our DFT code, with a search for lower electronic states, 10 runs (64 to 96 atoms): 42 to 137 s each on 16 vCPUs (AMD EPYC, Intel Xeon).", "RPBE single point on a slab in our DFT code, with a search for lower electronic states, 10 runs (64 to 96 atoms): 36 to 177 s each on 16 vCPUs (AMD EPYC, Intel Xeon).", "rev-vdW-DF2 force constants of an adsorbate by finite differences in our DFT code, 9 runs (66 to 96 atoms): 223 to 1,021 s each on 16 vCPUs (AMD EPYC, Intel Xeon)."]}